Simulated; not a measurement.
{"formula": "Zr2N2Se", "space_group": "P6_3/mmc", "property": "point defect", "of": {"defect": "N vacancy"}, "method": {"name": "HSE06 supercell at one k-point, with the atoms held where r²SCAN left them after a search in PBEsol, and corrected for its size", "program": "VASP 6.6.1, with our DFT code for the band gap and the permittivities, and pydefect 0.10.1 for the correction", "known_error": "Seven anion vacancies' levels were 0.5 eV from measured ones on average."}, "notes": ["Charges from +3 to +1 were calculated, in a supercell of 70 atoms whose images lie 9.7 Å apart. There, at one mean-value k-point, away from Γ, VASP relaxed five defect structures with PBEsol, and then, with r²SCAN, the best at each charge that the defect held. A relaxation stops, often at its first step in the second functional, once it is predicted to gain under 4 meV more in the first or 8 meV in the second, and that gain is counted. One that runs out of steps may have up to 50 meV left. The size correction (after Kumagai and Oba) uses a static permittivity of 21 to 28 by axis.", "A shallow level's depth isn't the hybrid's own, since the model takes its mass and permittivity from the study in r²SCAN."], "caution": "Some of these results are doubtful; see the notes after them.", "values": {"host_band_gap_eV": 1.16, "stable_charges": [3, 2, 1, 0], "further_charges_may_be_stable": true, "transition_levels": [{"charges": "+3/+2", "above_valence_band_eV": 0.2, "below_conduction_band_eV": 0.95}, {"charges": "+2/+1", "above_valence_band_eV": 0.46, "below_conduction_band_eV": 0.7}, {"charges": "+1/0", "above_valence_band_eV": 1.14, "below_conduction_band_eV": 0.01, "kind": "shallow donor"}]}, "structure": {"cell": {"a": 3.653, "c": 13.259}, "sites": [["Zr", "4f", "1/3", "2/3", 0.0982], ["N", "4f", "1/3", "2/3", 0.5658], ["Se", "2b", 0, 0, 0.25]], "relaxed_in": "r²SCAN", "starting_structure": "a calculated one from the Materials Project"}, "ground_state": {"method": "r²SCAN", "program": "our DFT code", "energy_above_hull_meV_per_atom": 0, "magnetic_order": "none"}, "notes_on_the_results": {"notes": ["VASP then ran HSE06 on three of the defect's structures and on the perfect cell, with the atoms held. Those are the states that were stable in r²SCAN or might become so, and the hybrid hasn't tested any other charge. The valence-band top is the perfect cell's highest level, moved by r²SCAN's step from its k-point to the true top, and the gap of 1.2 eV is HSE06's by our DFT code.", "As the Fermi level rises through the gap, the defect's charge goes from +3 to +2, then +1, then 0. (+3/+2) lies 0.20 eV above the valence-band top and 0.95 eV below the conduction-band bottom. (+2/+1) lies 0.46 eV above the valence-band top and 0.70 eV below the conduction-band bottom. (+1/0) is shallow: no supercell had that charge, and a hydrogen-like model with a calculated band mass of 0.42 free-electron masses binds it by roughly 0.011 eV. No negative state was found to be stable in the gap.", "Counting from the valence-band top, the study from r²SCAN's energies, in the same gap, has (+3/+2) at 0.17 eV; (+2/+1) at 0.46 eV; (+1/0) shallow, about 0.011 eV from the conduction-band bottom by a hydrogen-like model.", "At a charge of +3, its 4 nearest Zr (at first 2.16 Å away) move about 0.25 Å outwards. At a charge of +2, with one unpaired electron and 75% of the atoms' spin on four Zr, its 4 nearest Zr (at first 2.16 Å away) move about 0.15 Å outwards. At a charge of +1, its 4 nearest Zr (at first 2.16 Å away) move about 0.05 Å outwards.", "No run was made at a charge of 0, so a deeper state there isn't ruled out. No run was made at a negative charge, since the search stops where PBEsol shows no level of the defect's own for more electrons, so such a state isn't ruled out. That near the valence-band top, and at so high a charge, (+3/+2) may not lie in the gap at all, given the error of the correction for the cell's size. No search was made for a distortion that traps its electron on the host's atoms, and one so light is taken to stay free.", "The remaining notes are on the crystal's structure and ground state.", "Learned potentials relaxed some other structures of this formula and put them higher, and DFT didn't calculate them, so one may still be lower.", "At its size, the gap in r²SCAN is typically 20 to 40% too narrow, by our tests, and can be under half the real one."]}, "run_times": {"this_property": ["Our DFT code, r²SCAN single point (10 atoms, 98 k-points): 6 s on 4 vCPUs (Intel Xeon Platinum 8488C).", "Our DFT code, HSE06 single point with band energies (10 atoms, 128 k-points, bands at 1 k-point): 42 s on 16 vCPUs (Intel Xeon).", "Our DFT code, r²SCAN single point with band energies (10 atoms, 192 k-points, bands at 4 k-points): 6 s on 4 vCPUs (Intel Xeon).", "Our DFT code, r²SCAN DFPT Γ-point phonons, permittivity and Born charges with their ground state (10 atoms, 128 k-points, further k-points of its own for the field's response): 19 s on 16 vCPUs (AMD EPYC).", "pydefect, finite-size charge corrections, 11 runs: 2 to 4 s each on 4 vCPUs, summing to 32 s.", "Its runs, timed or not, include those on the perfect crystal, and the semilocal search for the defect's structures."]}}